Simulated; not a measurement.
{"guest": "O", "face": "NbSi₂(10-12)", "about": "O on the face and between the atoms under it. That bears on whether it gathers at the face of a growing film of NbSi2, or is buried in it. The face was cut from the crystal with a = 4.81, c = 6.61 Å, with Si outermost.", "coverage": "5 O atoms in the cell, or 4.9 on each nm². One goes under the face while the others stay on their sites.", "method": "Plane-wave PAW DFT in VASP 6.6.1, with its usual datasets at 450 eV. rev-vdW-DF2 made the structures, from the proposals of the learned potential PET-MAD. RPBE, BEEF-vdW and r²SCAN+rVV10 are single points on those, with all lengths scaled to each one's own lattice. The face is an ideal one, in a small cell with no other defect, and energies are electronic unless they say otherwise. The slab is Nb24Si52, 10.2 Å thick with its lowest 24 atoms held, in a cell of 1.02 nm² by 23.9 Å. Its k-mesh is 2×2 shifted for structures and 4×3 shifted for energies, which are extrapolated from a Gaussian smearing of 0.2 eV, and have a dipole correction. The slab's runs have no spin, and each state was tested for a magnet from one start in rev-vdW-DF2. As the clean slab relaxed, an atom moved by 0.39 Å from the ideal cut. Against rev-vdW-DF2's, lengths are +0.5% in RPBE, +0.0% in BEEF-vdW, -0.4% in r²SCAN+rVV10. A depth is measured from the surface that a ball of radius 4 Å traces as it rolls over the film's nuclei. An atom is on the face where that is negative, shallow down to 2.15 Å, and deep from there to 4.3 Å.", "search": "PET-MAD relaxed 64 layers on the lone atom's sites, and DFT 3 of them. The layer is the lowest whose atoms all stay apart and on the face. It was then lowered by 1 move of a single atom to a better site on the face. The atom that goes under is PET-MAD's most weakly bound, among those whose removal moves no other by over 0.9 Å, if there are any. PET-MAD relaxed 480 starts of that atom, on the face and under it, and found 176 minima that leave the other atoms on their sites. DFT relaxed the lowest few of each zone, and also started in up to three shallow holes where PET-MAD has no minimum. A zone's state is the lowest that ended there. Any structure in which whole planes of the film had slid was set aside, even if lower, since these values are for the unfaulted film. PET-MAD then tried 96 bands between near minima, and 48 pushes of the atom. A top is the highest saddle that DFT converged on the lowest route that was found between two states, and was followed down on both sides. A route may begin at any site on the face whose depth is less than −0.8 Å, since moves along the face are taken to be easier. A lower state or route may exist, and a hop this near the face needn't have the bulk's barrier. Last, as a test, each buried state with a film atom over 0.6 Å off its clean site was shaken at random, by about 0.08 Å an atom, and relaxed again. One such shake can miss an unstable state.", "known_errors": ["Our check against measurements, mostly quoted ones, had only lone atoms in pure metals, with no halogen and only two on a lattice site. It added the interstitials' zero-point energies. For the deepest H's energy against the enthalpy of solution in the bulk, in 14 cases (H), rev-vdW-DF2 was off by a mean 0.11 eV (24% of their mean size), and by 21% in the changes between them, which met our mark. The first figure is 42% in RPBE, 52% in BEEF-vdW and 23% in r²SCAN+rVV10. For the face's state against the deepest, beside the enthalpy of segregation, in 15 cases (C, S, Si and H), rev-vdW-DF2 was off by a mean 0.29 eV (23% of their mean size), and by 56% in the changes between them, which missed our mark. The first figure is 25% in RPBE, 25% in BEEF-vdW and 30% in r²SCAN+rVV10. Those on a lattice site were off by 0.70 eV (50%) and 0.75 eV (79%), against measurements that we had marked beforehand as weak.", "For the barriers against measured ones, most of which are of diffusion in the bulk and were set beside the inner hop's, in 15 cases (C, H, N and O), rev-vdW-DF2 was off by a mean 0.24 eV (18% of their mean size), and by 34% in the changes between them, which missed our mark. The first figure is 17% in RPBE, 19% in BEEF-vdW and 19% in r²SCAN+rVV10.", "In random samples, the differences between a case's states and tops moved by a mean 0.01 eV (1% of their mean size) and at most 0.10 eV, in 174 cases, with two more k-points each way in rev-vdW-DF2. Lone atoms' formation energies then moved by a mean 0.01 eV (1% of their mean size) and at most 0.14 eV, in 171 cases. The Bader charges' grid wasn't tested.", "Our DFT code, a second code with its own datasets, differed on the energies between states and tops by a mean 0.02 eV (1% of their mean size) and at most 0.14 eV, in 122 cases, and in r²SCAN+rVV10 by a mean 0.02 eV (1% of their mean size) and at most 0.15 eV, in 122 cases. It didn't repeat the formation energies.", "On lattice sites, a larger slab moved those differences in rev-vdW-DF2 by a mean 0.11 eV (13% of their mean size) and at most 0.53 eV, in 18 cases, and the formation energies by a mean 0.09 eV (5% of their mean size) and at most 0.59 eV, in 20 cases.", "Between the atoms, a larger slab moved those differences in rev-vdW-DF2 by a mean 0.08 eV (4% of their mean size) and at most 0.37 eV, in 9 cases, and the formation energies by a mean 0.05 eV (4% of their mean size) and at most 0.20 eV, in 9 cases.", "With three times the starts, on the same potential, 1 of 119 states and 1 of 15 tops were new or over 0.05 eV lower."], "states": {"on the face": {"mean_formation_energy_eV": {"from": "H2O less H2, in the gas", "rev-vdW-DF2": -1.44, "RPBE": -1.0, "BEEF-vdW": -1.31, "r²SCAN+rVV10": -1.51, "range": "0.51 eV, 39% of their mean size", "signs": "agree"}, "in_rev-vdW-DF2": {"depth_Å": -1.14, "height_over_the_clean_face's_outermost_atoms_Å": 0.81, "nearest_neighbours_Å": {"Si": [1.67, 1.69]}, "nearest_other_guest_Å": 2.64, "bader_charge_e": -1.58, "largest_move_of_a_film_atom_Å": 0.99, "strain_energy_of_the_film_without_its_guests_on_the_structures_mesh_eV": 2.24, "wavenumbers_cm-1": "250 498 719", "it_and_its_neighbours_Å": "O 0.00 0.00 0.81; Si -1.42 -0.76 0.36; Si 0.87 0.78 -0.41; O -2.50 0.62 0.22; O -1.28 3.45 -0.08; O -2.65 -4.40 0.41; O 2.46 0.78 0.26"}}, "shallow": {"energy_over_that_on_the_face_eV": {"signs": "agree"}, "in_rev-vdW-DF2": {"depth_Å": 0.57, "height_over_the_clean_face's_outermost_atoms_Å": -1.16, "nearest_neighbours_Å": {"Si": [1.72, 1.74], "Nb": [2.21]}, "nearest_other_guest_Å": 2.42, "bader_charge_e": -1.63, "largest_move_of_a_film_atom_Å": 0.92, "strain_energy_of_the_film_without_its_guests_on_the_structures_mesh_eV": 2.43, "wavenumbers_cm-1": "355 402 680", "it_and_its_neighbours_Å": "O 0.00 0.00 -1.16; Si -0.07 -1.70 -1.40; Si -0.36 1.23 0.01; Nb -0.05 0.72 -3.25; O -3.64 1.09 0.22; O -2.34 3.80 -0.09; O -3.69 -4.00 0.45; O 1.33 1.22 0.45"}}, "deep": {"energy_over_that_on_the_face_eV": {"rev-vdW-DF2": 3.08, "RPBE": 3.27, "BEEF-vdW": 3.25, "r²SCAN+rVV10": 3.21, "range": "0.19 eV, 6% of their mean size", "signs": "agree"}, "in_rev-vdW-DF2": {"depth_Å": 2.92, "height_over_the_clean_face's_outermost_atoms_Å": -3.4, "nearest_neighbours_Å": {"Si": [1.7, 1.71], "Nb": [2.28]}, "nearest_other_guest_Å": 4.16, "bader_charge_e": -1.68, "largest_move_of_a_film_atom_Å": 0.96, "strain_energy_of_the_film_without_its_guests_on_the_structures_mesh_eV": 2.74, "wavenumbers_cm-1": "285 330 718", "it_and_its_neighbours_Å": "O 0.00 0.00 -3.40; Si 0.91 0.37 -2.02; Si -0.83 -0.52 -4.81; Nb -1.75 1.46 -3.25; O -0.57 1.85 0.29; O 0.71 4.57 -0.03; O -0.66 -3.28 0.49; O 4.34 1.84 0.31"}}}, "barriers": {"rates": "By transition-state theory for one atom, at kT/h over the highest in free energy of the top and the two states, with no tunnelling or count of equivalent paths. Only that atom vibrates, harmonically and as in rev-vdW-DF2, with modes under 50 cm⁻¹ raised to that. At a top it has the two modes across its own motion.", "°C": [200, 300, 400], "from the face to the shallow state": {"route": "PET-MAD's route has 5 saddles, of which DFT tried the highest 4. DFT tried the tops of 3 routes.", "inward": {"rev-vdW-DF2_zero_point_change_to_the_top_eV": -0.03, "rev-vdW-DF2_prefactor_at_300_°C_per_s": "6.9e+12", "log10_rate_constant_per_s": {"rev-vdW-DF2": [-7.1, -3.5, -1.1], "RPBE": [-8.1, -4.4, -1.8], "BEEF-vdW": [-8.1, -4.4, -1.8], "r²SCAN+rVV10": [-8.8, -5.0, -2.3], "range": [1.7, 1.5, 1.2]}}, "outward": {"no_single_barrier_or_rate": "On PET-MAD the route passes a minimum 1.7 eV under this state, at a depth of -0.9 Å, from which it has to climb 2.1 eV. If it is that deep, it would hold the atom, and the top's height wouldn't give the time that this way takes.", "top_over_this_state_eV": {"rev-vdW-DF2": 0.34, "RPBE": 0.23, "BEEF-vdW": 0.29, "r²SCAN+rVV10": 0.41, "range": "0.18 eV, 57% of their mean size"}}, "top_in_rev-vdW-DF2": {"depth_Å": 0.8, "height_over_the_clean_face's_outermost_atoms_Å": -0.99, "nearest_neighbours_Å": {"Si": [1.78, 1.97, 2.12], "Nb": [2.28]}, "nearest_other_guest_Å": 2.35, "bader_charge_e": -1.56, "largest_move_of_a_film_atom_Å": 1.17, "strain_energy_of_the_film_without_its_guests_on_the_structures_mesh_eV": 2.79, "wavenumbers_cm-1": "382 592"}, "minima_on_its_two_sides_in_rev-vdW-DF2": {"outer": {"is": "with a further guest on another site", "depth_Å": 0.56, "eV_against_the_top_on_the_structures_mesh": -0.32}, "inner": {"is": "shallow", "depth_Å": 0.57, "eV_against_the_top_on_the_structures_mesh": -0.34}}}, "from the shallow state to the deep state": {"route": "PET-MAD's route has 4 saddles, of which DFT tried the highest 2. DFT tried the tops of 3 routes.", "inward": {"no_single_barrier_or_rate": "In rev-vdW-DF2 on the structures' mesh, the route passes a minimum 1.52 eV under this state, at a depth of -1.1 Å, from which it has to climb 3.77 eV. That minimum would hold the atom, and the top's height wouldn't give the time that this way takes.", "top_over_this_state_eV": {"rev-vdW-DF2": 2.27, "RPBE": 2.26, "BEEF-vdW": 2.36, "r²SCAN+rVV10": 2.46, "range": "0.20 eV, 9% of their mean size"}}, "outward": {"no_single_barrier_or_rate": "In rev-vdW-DF2 on the structures' mesh, the route passes a minimum 3.05 eV under this state, at a depth of -1.1 Å, from which it has to climb 1.97 eV. That minimum would hold the atom, and the top's height wouldn't give the time that this way takes.", "top_over_this_state_eV": {"rev-vdW-DF2": 0.75, "RPBE": 0.76, "BEEF-vdW": 0.81, "r²SCAN+rVV10": 0.9, "range": "0.15 eV, 19% of their mean size"}}, "top_in_rev-vdW-DF2": {"depth_Å": 2.3, "height_over_the_clean_face's_outermost_atoms_Å": -2.92, "nearest_neighbours_Å": {"Si": [1.66, 2.01], "Nb": [1.99]}, "nearest_other_guest_Å": 3.31, "bader_charge_e": -1.54, "largest_move_of_a_film_atom_Å": 0.95, "strain_energy_of_the_film_without_its_guests_on_the_structures_mesh_eV": 3.24, "wavenumbers_cm-1": "260 757", "it_and_its_neighbours_Å": "O 0.00 0.00 -2.92; Si 1.33 -0.43 -2.02; Nb -1.76 0.87 -3.23; Si -0.43 -1.11 -4.54; O -0.34 1.23 0.13; O 0.92 3.87 -0.12; O -0.42 -3.94 0.49; O 4.56 1.19 0.30"}, "minima_on_its_two_sides_in_rev-vdW-DF2": {"outer": {"is": "shallow", "depth_Å": 1.43, "eV_against_the_top_on_the_structures_mesh": -0.87}, "inner": {"is": "deep", "depth_Å": 2.92, "eV_against_the_top_on_the_structures_mesh": -0.72}}}}, "doubts": ["Some of these results are doubtful; see the notes after them."], "notes_on_the_results": {"doubts": ["The top before the shallow state may be too high, as another route couldn't be settled in DFT. Its proposed saddle didn't converge."]}, "run_times": ["rev-vdW-DF2 single points on a crystal at several volumes in VASP (9 atoms): 774 s on 16 vCPUs (AMD EPYC).", "RPBE single points on a crystal at several volumes in VASP (9 atoms): 153 s on 16 vCPUs (AMD EPYC).", "BEEF-vdW single points on a crystal at several volumes in VASP (9 atoms): 795 s on 16 vCPUs (AMD EPYC).", "r²SCAN+rVV10 single points on a crystal at several volumes in VASP (9 atoms): 637 s on 16 vCPUs (AMD EPYC).", "a search with the learned potential PET-MAD, 11 runs (76 to 81 atoms): 19 to 6,565 s each on 16 vCPUs (AMD EPYC, Intel Xeon).", "rev-vdW-DF2 relaxation of a slab in VASP, with the learned potential PET-MAD choosing the steps, 23 runs (76 to 81 atoms): 342 to 3,331 s each on 16 vCPUs (AMD EPYC, Intel Xeon).", "rev-vdW-DF2 single point on a slab in VASP, with Bader's charges by critic2, 9 runs (76 to 81 atoms): 547 to 889 s each on 16 vCPUs (AMD EPYC, Intel Xeon).", "RPBE, BEEF-vdW and r²SCAN+rVV10 single points on a slab in VASP, 6 runs (76 to 81 atoms): 3,076 to 6,055 s each on 16 vCPUs (AMD EPYC, Intel Xeon).", "rev-vdW-DF2 test for spin in VASP (76 atoms): 903 s on 16 vCPUs (AMD EPYC).", "rev-vdW-DF2 test for spin, force constants of a guest, and single point without it in VASP, 6 runs (81 atoms): 1,385 to 4,428 s each on 16 vCPUs (AMD EPYC, Intel Xeon).", "rev-vdW-DF2 search for a saddle in VASP, with the learned potential PET-MAD choosing the steps, 11 runs (81 atoms): 1,158 to 1,683 s each on 16 vCPUs (AMD EPYC, Intel Xeon).", "rev-vdW-DF2 relaxations from a saddle's two sides in VASP, with the learned potential PET-MAD choosing the steps, 3 runs (81 atoms): 2,684 to 3,645 s each on 16 vCPUs (Intel Xeon).", "rev-vdW-DF2 relaxation of a molecule, and its single points in four functionals, in VASP, 2 runs (2 to 3 atoms): 132 to 209 s each on 16 vCPUs (AMD EPYC)."]}